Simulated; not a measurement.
{"formula": "Sr3CdPtO6", "space_group": "R-3c", "property": "electric field gradients and quadrupole couplings", "method": {"name": "r²SCAN", "program": "dft", "known_error": "In our tests on 74 crystals, 83 quadrupole couplings of various elements lay typically 10% from the measured ones, and within 25% four times in five, though small ones can be far off."}, "notes": ["The gradients are for atoms at rest. Vzz is the tensor's principal value of largest size. A coupling is the size of eQVzz/h, for the isotope's tabulated quadrupole moment Q (Stone, IAEA, INDC(NDS)-0833, 2021).", "Spin–orbit coupling is left out, which can move the gradients at and beside Pt. In our tests it moved some heavy elements' by next to nothing, and Bi's in Bi₂Se₃ by over half.", "The remaining notes are on the crystal's structure and ground state.", "In our tests on compounds of Rh, Ir, Pd, Pt or Au with oxygen or a halogen, the gap in r²SCAN was typically 30 to 50% narrower than HSE06's, which may itself be too wide."], "structure": {"cell": {"a": 9.637, "c": 11.674}, "sites": [["Sr", "18e", 0.3636, 0, 0.25], ["Cd", "6a", 0, 0, 0.25], ["Pt", "6b", 0, 0, 0], ["O", "36f", 0.0222, 0.1787, 0.3942]], "relaxed_in": "r²SCAN", "starting_structure": "a measured one from the Crystallography Open Database"}, "values": {"sites": {"Sr": {"Vzz_1e21_V_per_m2": -4.0, "asymmetry": 0.63, "isotope": "87Sr", "quadrupole_coupling_size_MHz": 29.5, "highest_NQR_line_MHz": 4.76}, "Cd": {"Vzz_1e21_V_per_m2": -9.56, "asymmetry": 0.0}, "Pt": {"Vzz_1e21_V_per_m2": null}, "O": {"Vzz_1e21_V_per_m2": 10.5, "asymmetry": 0.47, "Vzz_axis": "towards a neighbouring Pt", "isotope": "17O", "quadrupole_coupling_size_MHz": 6.51, "highest_NQR_line_MHz": 1.88}}}, "ground_state": {"method": "r²SCAN", "program": "dft", "energy_above_hull_meV_per_atom": 0, "magnetic_order": "none"}, "notes_on_the_results": {"notes": ["In 10²¹ V/m², Vzz comes out as +1.85 (asymmetry 0.00) at Pt. That isn't given as a value, since it's what is left of large parts that cancel, on which our codes have disagreed.", "By Löwdin's projections, O's p orbital along the axis of Vzz holds 1.49 electrons, and the two across it 1.76 each on average. These counts move charge from anions to cations, so they compare only between sites with like neighbours, and to about 0.03 electron. In our tests such counts followed large changes of a gradient, but not always those of about 10%."]}, "run_times": {"this_property": ["r²SCAN single point with electric field gradients (22 atoms, 128 k-points): 18 s on 4 vCPUs (AMD EPYC).", "r²SCAN single point (22 atoms, 128 k-points): 28 s on 4 vCPUs (AMD EPYC).", "Together these used 3.1 vCPU-minutes."]}}